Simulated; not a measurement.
{"formula": "In3ICl2", "space_group": "I4/mmm", "property": "effective masses", "method": {"name": "r²SCAN+rVV10 without spin–orbit coupling or phonons, as the bare bands' conductivity masses, averaged over each edge's carriers at 300 K", "program": "The DFT code and BoltzTraP2 26.3.1", "known_error": "In our tests against HSE06 with spin–orbit coupling, r²SCAN's mean masses were 8% off for the electrons of 12 semiconductors and 13% off for the holes of nine, which were mostly too light."}, "notes": ["A carrier's mass is the harmonic mean over directions.", "The distance to the next band is the least at one k-point, among the states within 0.1 eV of the edge.", "Spin–orbit coupling on its heavy atoms can change the masses markedly.", "Coordinates of k are in the reciprocal axes of the conventional cell."], "caution": "The crystal's structure or ground state is in some doubt; see the notes after the results.", "values": {"electron_mass_mₑ": 0.36, "electron_masses_by_direction_mₑ": {"in the ab plane": 0.39, "along c": 0.3}, "electron_density_of_states_mass_mₑ": 0.9, "effective_density_of_conduction_states_at_300_K_per_cm3": 2.1e+19, "conduction_bottom_at": "zone-boundary point k = (0.5, 0, 0.5)", "distance_to_the_next_conduction_band_eV": 0.4, "hole_mass_mₑ": 0.24, "hole_masses_by_direction_mₑ": {"in the ab plane": 0.17, "along c": 2.6}, "hole_density_of_states_mass_mₑ": 0.82, "effective_density_of_valence_states_at_300_K_per_cm3": 1.9e+19, "valence_top_at": "zone-boundary point k = (0.5, 0, 0.5)", "distance_to_the_next_valence_band_eV": 1.25}, "structure": {"cell": {"a": 4.643, "c": 19.39}, "sites": [["In", "2a", 0, 0, 0], ["In", "4e", 0, 0, 0.3246], ["I", "2b", 0, 0, 0.5], ["Cl", "4e", 0, 0, 0.1634]], "relaxed_in": "r²SCAN+rVV10", "starting_structure": "a calculated one from the Alexandria database"}, "ground_state": {"method": "r²SCAN+rVV10", "program": "dft", "energy_above_hull_meV_per_atom": 116, "magnetic_order": "none"}, "notes_on_the_results": {"notes": ["The remaining notes are on the crystal's structure and ground state.", "At its size, the gap in r²SCAN+rVV10 is typically 20 to 40% too narrow, by our tests, and can be under half the real one."]}, "run_times": {"this_property": ["r²SCAN+rVV10 single point with band energies, 2 runs (6 atoms, 100 k-points): 14 s (bands at 30 k-points) and 18 s (bands at 102 k-points) on 4 vCPUs (Intel Xeon).", "r²SCAN+rVV10 single point with band energies, 4 runs (6 atoms, 100 k-points): from 5 s (bands at 165 k-points) to 12 s (bands at 320 k-points) on 16 vCPUs (Intel Xeon), summing to 35 s.", "BoltzTraP2, band interpolation and Boltzmann transport (6 atoms, 3 bands, 525 irreducible k-points): 10 s on 4 vCPUs (Intel Xeon).", "Together these used 12 vCPU-minutes."]}}